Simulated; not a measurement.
{"formula": "CaAg(SeO3)2", "space_group": "C2/c", "property": "orbital make-up of the electronic states", "method": {"name": "r²SCAN, with Löwdin's projections of the states", "program": "our DFT code", "known_error": "In our tests on 61 crystals, our DFT code and VASP agreed within 0.05 eV on a centre and 1 point on a share nine times in ten, but another choice of orbitals often changes a share by 10 to 60% of itself, and typically moves a centre by 0.1 eV, or by 0.3 for an early metal's d and 0.7 for a metal's p."}, "notes": ["Our DFT code projects the states on free atoms' orbitals, made orthogonal by Löwdin's method, and our own script averages over energy, so counts and shares are approximate.", "A shell's centre is the mean energy of the middle 80% of its filled states, over all its element's atoms, and its marks are the means around their 10% and 90% points. Its count includes its share of the bonds, so a formally empty shell has one too.", "What a shell has below the lowest energy that is counted, as in the 2s bands of N, O and F, is left out, so its count can be short.", "Energies are from the valence-band top, and states are counted down to −12 eV. A shell may have gaps between its marks, so its centre is a mean and needn't be a level. Weight in a distant band can pull a mark far out, and the centre too.", "The shares of the highest filled and the lowest empty state are means over any states that are degenerate with them. Those within 0.3 eV can differ, since a flatter band nearby can outweigh that state.", "The rest of the states lies in shells that aren't named, such as most elements' outer s, or in no orbital, as between the atoms. Most metals' empty p shells aren't projected on, so their neighbours' counts and shares take in part of that weight.", "The empty d shell of Ca is projected on for the shares, and not for the counts.", "The d shell of Ca is wide enough to take in part of the neighbours' states, so its weight in the filled states can be too high.", "These states are calculated without spin–orbit coupling, which would split Se 4p.", "The remaining notes are on the crystal's structure and ground state.", "r²SCAN can choose the wrong magnetic order, or give one to a crystal that really has none."], "caution": "The crystal's structure or ground state is in some doubt; see the notes after the results.", "structure": {"cell": {"a": 7.729, "b": 5.315, "c": 14.803, "beta": 91.59}, "sites": [["Ag", "4a", 0, 0, 0], ["Ca", "4e", 0, 0.0668, 0.25], ["Se", "8f", 0.1369, 0.4994, 0.1076], ["O", "8f", 0.0324, 0.2179, 0.621], ["O", "8f", 0.038, 0.2958, 0.4035], ["O", "8f", 0.202, 0.4295, 0.2128]], "relaxed_in": "r²SCAN", "starting_structure": "a calculated one from the Open Quantum Materials Database"}, "values": {"filled_shells": {"Ag 4d": {"electrons_per_atom": 9.4, "centre_eV": -3.41, "lower_mark_eV": -5.5, "upper_mark_eV": -1.5}, "Se 4p": {"electrons_per_atom": 2.1, "centre_eV": -5.2, "lower_mark_eV": -7.0, "upper_mark_eV": -1.6}, "O 2p": {"electrons_per_atom": 4.9, "centre_eV": -3.07, "lower_mark_eV": -6.4, "upper_mark_eV": -1.0}}, "shares_within_0.3_eV_of_the_valence_band_top_percent": {"O 2p": 62, "Ag 4d": 32, "Ca 3d": 1, "the rest": 4}, "shares_within_0.3_eV_of_the_conduction_band_bottom_percent": {"O 2p": 52, "Ag 4d": 42, "Ca 3d": 1, "Se 4p": 1, "the rest": 4}, "shares_of_the_highest_filled_state_percent": {"O 2p": 64, "Ag 4d": 31, "Ca 3d": 1, "the rest": 4}, "shares_of_the_lowest_empty_state_percent": {"O 2p": 50, "Ag 4d": 43, "Se 4p": 1, "Ca 3d": 1, "the rest": 5}}, "ground_state": {"method": "r²SCAN", "program": "our DFT code", "energy_above_hull_meV_per_atom": 64, "magnetic_order": "antiferromagnetic"}, "notes_on_the_results": {"notes": ["The remaining notes are on the crystal's structure and ground state.", "Without a U, the gap in r²SCAN of a compound with moments on an open d shell can be several times too narrow."]}, "run_times": {"this_property": ["Our DFT code, r²SCAN single point with density of states, 2 runs (40 atoms, 84 k-points, 336-point k-mesh for the density of states, spin-polarised): 7.6 to 7.8 min each on 16 vCPUs (AMD EPYC).", "Of these, the runs added for the analysis of the shells (methods run: r²SCAN) used 2.0 vCPU-hours.", "Of these, the runs added for the analysis of the band edges (methods run: r²SCAN) used 2.1 vCPU-hours.", "A calculation may also rest on runs that weren't added for it."]}}